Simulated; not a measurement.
{"formula": "GdAl2", "space_group": "Fd-3m", "property": "the elastic constants, and the bulk, shear and Young's moduli", "method": {"name": "small strains, starting from the crystal as relaxed in revPBE+D3", "program": "our DFT code", "run_in": "revPBE+D3", "as_run": ["Our DFT code strained the relaxed crystal, in revPBE+D3."], "in_general": "The cell is strained slightly along each independent direction, its atoms are relaxed, and the elastic constants are read from the stresses, in the ground state's own method and magnetic order. The moduli are Hill's means for a dense polycrystal at 0 K. They say how a perfect crystal gives at first, and nothing of when it yields or breaks. Our DFT code, VASP or ABINIT gives the forces and stresses, and our own scripts fit the constants to them. Outside our DFT code they also relax the atoms, and they correct VASP's stress for its cutoff."}, "notes": ["Our DFT code strained the relaxed crystal, in revPBE+D3."], "values": {"bulk_modulus_in_GPa": 84, "shear_modulus_in_GPa": 73, "Young's_modulus_in_GPa": 170}, "structure": {"origin_choice": 2, "cell": {"a": 7.759}, "sites": [["Gd", "8a", 0.125, 0.125, 0.125], ["Al", "16d", 0.5, 0.5, 0.5]], "relaxed_in": "revPBE+D3", "starting_structure": "a calculated one from the Materials Project"}, "notes_on_the_results": {"notes": ["Elastic constants in GPa (atoms relaxed under strains of about 2%): C₁₁ = 186, C₁₂ = 33.6, C₄₄ = 71.3.", "A polycrystal, by Hill's mean: bulk modulus 84.4 GPa, shear modulus 73.2 GPa, Young's modulus 170 GPa, Poisson's ratio 0.16."]}, "run_times": {"this_calculation": ["Our DFT code, revPBE+D3 relaxation in a fixed cell for the elastic constants, 3 runs (6 atoms, 13×13×13 k-mesh, spin-polarised): from 9 s (1 step) to 46 s (3 steps) on 16 vCPUs, summing to 83 s."]}}